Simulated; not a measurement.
{"formula": "ScCo2SiC", "space_group": "Cmcm", "property": "optical response and colour of a metal", "method": {"name": "r²SCAN", "program": "dft", "known_error": "In our tests on 21 metals, its reflectance near 633 nm missed the measured one by 4 percentage points in the median, but by 19 to 28 in copper, TiN and AuAl₂, and in an earlier test by 38 in VN."}, "notes": ["The spectrum is that of independent particles, without local fields or spin–orbit coupling. The free electrons' damping isn't calculated, but taken as 0.1 eV. The transitions between bands are smeared by 0.1 eV, and their lifetimes, which would smooth peaks and dips, are left out.", "A reflectance is a flat surface's at normal incidence, and the colour is that of its mirror reflection in daylight. They and ε are means over polarisations. The film is free-standing and has that mean ε, and the sunlight is AM1.5G. The sphere is far smaller than the wavelength, and a value for a range is a mean over photon energy.", "The lowest plasmon is taken as the first energy at which ε₁ rises through zero with an ε₂ under 2, or under 5 if that zero is sharp. The strongest peak of energy loss can lie far higher. Over 8 eV ε₁ often grazes zero, so the plasmon can be many eV wide, and another zero could have counted. Its energy hasn't been tested against measurement."], "structure": {"cell": {"a": 3.529, "b": 10.294, "c": 6.536}, "sites": [["Sc", "4c", 0, 0.4547, 0.25], ["Co", "8f", 0, 0.1632, 0.055], ["Si", "4c", 0, 0.7314, 0.25], ["C", "4a", 0, 0, 0]], "relaxed_in": "r²SCAN", "starting_structure": "a calculated one, made by putting other elements into a structure from the Materials Project or the Crystallography Open Database and relaxing it with the learned potential PET-OMat"}, "values": {"unscreened_plasma_energy_of_free_electrons_eV": 3.11, "least_unscreened_plasma_energy_over_polarisations_eV": 2.77, "polarisation_of_plasmon_and_onset": "along c", "lowest_plasmon_eV": 9.07, "interband_onset_eV": null, "reflectance_percent": {"450 nm": 45, "550 nm": 49, "633 nm": 53, "650 nm": 54}, "permittivity_at_633_nm": {"ε1": 2.1, "ε2": 22}, "interband_ε2": {"0.5 eV": 35, "0.75 eV": 27, "1 eV": 27, "1.25 eV": 27, "1.5 eV": 19, "2 eV": 21, "3 eV": 13, "5 eV": 9.4}, "colour_CIELAB": {"L*": 76, "a*": 1, "b*": 4, "C*": 4}, "sunlight_absorbed_by_an_opaque_piece_percent": 49, "daylight_through_a_10_nm_film_percent": 24, "width_of_hyperbolic_range_eV": 0.0, "absorption_of_a_small_sphere_in_water_um2_per_um3": {"400 to 700 nm": 13, "700 to 1350 nm": 4.4}, "mean_interband_ε2_from_800_to_2500_nm": 27}, "ground_state": {"method": "r²SCAN", "program": "dft", "energy_above_hull_meV_per_atom": 0, "magnetic_order": "none"}, "notes_on_the_results": {"notes": ["The free electrons' plasma energy is 3.11 eV (2.8 along a, 3.1 along b and 3.4 along c). The plasmon is given for light polarised along c, where the crystal conducts best. That polarisation's ε₁ first rises through zero at 0.70 eV, but with an ε₂ of 13 that is too damped to count as a plasmon. The lowest zero that is sharp, or has little loss, is the plasmon at 9.07 eV.", "Up to 8 eV, the mean ε₂ of the transitions between bands has a local peak of 25 at 1.8 eV. For light polarised along c, the ε₂ of the transitions between bands is already over 1 at 0.3 eV, the lowest energy that is looked at, so no onset is given. A clear window, in which it stays under 1 just above the plasmon, is looked for only where the plasmon lies under 5 eV.", "At 633 nm, by axis, ε is 4.2 + 17i along a, −0.80 + 26i along b and 2.9 + 22i along c. Depending on the polarisation, it reflects 48% along a, 59% along b and 53% along c, a contrast of 11 points.", "The absorption of a small sphere of it in water has no strong, clear peak between 0.5 and 5 eV, but rises to 48 μm² per μm³ by 5 eV. The sphere's plasmon needs ε₁ near −3.5 and a small ε₂.", "From 4.44 eV to 6.24 eV, ε₁ is negative for one polarisation and positive for another, and that is the widest of several such stretches. But to count as hyperbolic it has to be larger in size than ε₂ in both, and no such range is 0.05 eV wide. Within that stretch it comes nearest at 5.96 eV, where ε is 1.7 + 7.0i along a, −2.7 + 7.3i along b and −1.6 + 10i along c."]}, "run_times": {"this_property": ["r²SCAN single point with independent-particle optics (10 atoms, 540 k-points, 69 empty bands): 41 min on 4 vCPUs (AMD EPYC)."]}}